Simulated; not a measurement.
{"formula": "Li6RuH8", "space_group": "Fm-3m", "property": "electric field gradients and quadrupole couplings", "method": {"name": "r²SCAN", "program": "dft", "known_error": "In our tests on 74 crystals, 83 quadrupole couplings of various elements lay typically 10% from the measured ones, and within 25% four times in five, though small ones can be far off."}, "notes": ["The gradients are for atoms at rest. Vzz is the tensor's principal value of largest size. A coupling is the size of eQVzz/h, for the isotope's tabulated quadrupole moment Q (Stone, IAEA, INDC(NDS)-0833, 2021). A site's number counts its element's sites in the structure's order.", "Our tests had no ²H.", "The remaining notes are on the crystal's structure and ground state.", "The gap in r²SCAN is typically 20 to 30% too narrow, by our tests."], "values": {"sites": {"Li": {"Vzz_1e21_V_per_m2": 0.24, "asymmetry": 0.51, "Vzz_axis": "along ⟨110⟩", "isotope": "7Li", "quadrupole_coupling_size_MHz": 0.236, "highest_NQR_line_MHz": 0.123}, "Ru": {"Vzz_1e21_V_per_m2": 0.0}, "H1": {"Vzz_1e21_V_per_m2": 0.0}, "H2": {"Vzz_1e21_V_per_m2": 0.75, "asymmetry": 0.0, "isotope": "2H", "quadrupole_coupling_size_MHz": 0.052, "highest_NQR_line_MHz": 0.039}}}, "structure": {"cell": {"a": 7.953}, "sites": [["Li", "24d", 0, 0.25, 0.25], ["Ru", "4a", 0, 0, 0], ["H", "8c", 0.25, 0.25, 0.25], ["H", "24e", 0.2173, 0, 0]], "relaxed_in": "r²SCAN", "starting_structure": "a calculated one, made by putting other elements into a structure from the Materials Project or the Crystallography Open Database and relaxing it with the learned potential PET-OMat"}, "ground_state": {"method": "r²SCAN", "program": "dft", "energy_above_hull_meV_per_atom": 13, "magnetic_order": "none"}, "run_times": {"this_property": ["r²SCAN single point with electric field gradients (15 atoms, 7×7×7 k-mesh): 4 s on 4 vCPUs (Intel Xeon)."]}}